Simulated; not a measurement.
{"fragment": "SiBrN(CH3)2", "formula": "SiC2H6NBr", "face": "ZrSi₂(021)", "about": "Part of a network of reactions for the thermal atomic layer deposition of ZrSi2 on itself. The slab was cut from the crystal at rev-vdW-DF2's lattice (a = 3.698, b = 14.789, c = 3.674 Å), and is 8.9 Å thick, with its lowest 56% of atoms held and Si outermost. In rev-vdW-DF2 it had the lowest surface energy, by only 2.8%, of 36 endings of 9 low-index faces that aren't polar, each in its smallest cell, at chemical potentials midway between those of the film's equilibria with its two neighbouring solids. In rev-vdW-DF2's tests of this slab with Cl, CO and an adatom, a finer k-mesh than the energies' moved an energy of adsorption by up to 0.02 eV (1.3%), a wider cell (where the site was the same) by 0.03 eV (2.3%), and more held layers by 0.10 eV (7.1%), where the percentages are of those energies' mean size. By rev-vdW-DF2's static energies this ending would take up more Si even at the film's Si-poor limit, so a lone fragment here binds to a face that would probably be partly covered.", "method": "Plane-wave PAW DFT. rev-vdW-DF2 made the structures and vibrations, from starts that learned potentials proposed, and r²SCAN+rVV10, optB88-vdW and RPBE are single points on those structures. optB88-vdW is close kin to rev-vdW-DF2, so their agreement shows little, and RPBE has no dispersion, so it binds large fragments too weakly. A star marks what is adsorbed. Each fragment is alone in its cell on a clean face, where a film that grows is crowded and rough. Energies are electronic, with no zero-point energy unless they say so. The slab is Zr18Si36, with its lowest 30 atoms held, in a cell of 0.92 nm² by 27.5 Å, with a dipole correction. Its k-mesh is 2×2 shifted for structures and 3×3 for energies, which are extrapolated from a Gaussian smearing of 0.2 eV. Each energy had a search for lower electronic states. rev-vdW-DF2's also tested for a magnet, and the other methods have spin only where it found one. Free molecules and solids were relaxed in rev-vdW-DF2 too, in cells and meshes of their own, and each method has one cutoff for them and the slab. Atoms count as bonded within 1.22 times the sum of their covalent radii plus 0.1 Å, and hollows of different stacking aren't told apart. Wavenumbers are with the slab held still, so by the reduced mass the stretch of a bond to one of its atoms is too low, by up to about half where that atom is much the lighter.", "search": "The learned potential PET-MAD relaxed 112 starts, which were made by docking it at random sites. It then tried 96 changes to the lowest. Another learned potential relaxed 144 more starts. DFT relaxed 5 of the proposed structures.", "known_errors": ["Against 9 binding energies of H, O and small molecules on Ru, Rh and Ir, derived from measurements, the mean absolute error was 0.33 eV (29% of the mean size) in rev-vdW-DF2, 0.49 (43%) in r²SCAN+rVV10, 0.33 (29%) in optB88-vdW and 0.29 (25%) in RPBE. In rev-vdW-DF2, all of them were too strong. RPBE's error is mostly that of NH₃ and two alkanes, which it binds too weakly or not at all. In rev-vdW-DF2, 7 differences between them of over 0.2 eV (0.61 on average) were 25% off, and 100% had the right sign. So rev-vdW-DF2 missed our pass mark (0.2 eV and 25%, with differences under 50% off and 85% right in sign). Trends between faces are barely tested. No measured case had a halogen, a precursor or a large ligand, or was on Mo or a compound.", "A random 75 early fragments were searched again, about three times as hard and from another seed. In rev-vdW-DF2 that found a state over 0.1 eV lower (3% of a mean formation energy) in 6 of them, by at most 0.8 eV. The larger ones among them had had about 50 to 65 starts on PET-MAD, where later ones have 112."], "first_starts_that_became_something_else_on_PET-MAD": {"SiN(CH3)2* + Br*": 23}, "formation_energy_eV": {"reaction": "2 CH4(g) + NH3(g) + SiH4(g) + HBr(g) → SiBrN(CH3)2* + 5 H2(g)", "rev-vdW-DF2": -0.53, "r²SCAN+rVV10": -0.41, "optB88-vdW": -0.57, "RPBE": 0.98, "range": "1.55 eV, 249% of their mean size (0.16 eV without RPBE)", "signs": "differ, but only by RPBE's"}, "in_rev-vdW-DF2": {"bonded": "Si to 2 Si and 1 Zr", "bonds_to_the_slab_Å": {"Si10–Si(s)": [2.39, 2.39], "Si10–Zr(s)": [3.3]}, "own_bonds_Å": {"C1–N5": 1.46, "N5–C6": 1.46, "N5–Si10": 1.72, "Si10–Br11": 2.33}, "bader_charge_e": -0.14, "bader_charges_e": {"C1": 0.34, "N5": -1.46, "C6": 0.34, "Si10": 1.26, "Br11": -0.65}, "work_function_eV": {"clean": 4.95, "with_it": 4.52}, "d_band_centre_of_the_bonded_atoms_when_clean_eV": 1.29, "largest_move_of_a_slab_atom_Å": 0.1, "wavenumbers_cm-1": "33 44 57 68 75 89 142 200 202 220 276 338 355 379 656 965 1047 1072 1117 1153 1260 1389 1413 1417 1428 1440 1461 2877 2881 2918 2926 2983 2984", "poses_and_their_eV_above_it_on_the_structures_mesh": [["Si to 2 Si and 2 Zr", -0.02], ["Si to 2 Si and 1 Zr", 0.0], ["N to 1 Si; Si to 2 Si and 1 Zr", 0.01], ["Si to 2 Si and 1 Zr", 0.02], ["Si to 2 Si and 2 Zr; Br to 1 Zr", 0.03]], "structure_Å": "C1 0.00 0.00 2.76; H2 -0.91 0.63 2.70; H3 0.82 0.52 2.24; H4 0.28 -0.10 3.83; N5 -0.26 -1.29 2.15; C6 -1.36 -2.02 2.77; H7 -1.53 -2.98 2.25; H8 -2.28 -1.42 2.71; H9 -1.15 -2.24 3.83; Si10 0.89 -2.06 1.12; Br11 2.48 -3.13 2.46; Zr(s) 2.73 -3.30 -1.32; Si(s) 0.05 -3.65 -0.46; Si(s) 2.04 -0.68 -0.46"}, "run_times": ["a search for a fragment's poses with the learned potential PET-MAD (65 atoms): 410 s on 16 vCPUs (AMD EPYC).", "relaxations with a learned potential, and not DFT (65 atoms): 23 s on one shared H100.", "rev-vdW-DF2 relaxation of a slab, 6 runs (54 to 65 atoms): 18 to 196 s each on 16 vCPUs (AMD EPYC, Intel Xeon).", "rev-vdW-DF2 single point on a slab, with a search for lower electronic states, 4 runs (54 to 65 atoms): 10 to 669 s each on 16 vCPUs (AMD EPYC, Intel Xeon).", "r²SCAN+rVV10 single point on a slab, with a search for lower electronic states, 2 runs (54 to 65 atoms): 225 to 227 s each on 16 vCPUs (Intel Xeon).", "optB88-vdW single point on a slab, with a search for lower electronic states, 2 runs (54 to 65 atoms): 72 to 75 s each on 16 vCPUs (Intel Xeon).", "RPBE single point on a slab, with a search for lower electronic states, 2 runs (54 to 65 atoms): 23 to 42 s each on 16 vCPUs (Intel Xeon).", "rev-vdW-DF2 force constants of an adsorbate by finite differences in the DFT code, 2 runs (65 atoms): 523 to 583 s each on 16 vCPUs (Intel Xeon)."]}